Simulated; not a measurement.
{"film": "amorphous In–Ga–Zn oxide (In:Ga:Zn = 3:2:1)", "defect": "a doubly ionised oxygen vacancy", "series": "Oxygen vacancies in whole cells of amorphous In–Ga–Zn oxides, from film to film", "method": "Plane-wave PAW DFT in our DFT code, at the one k-point (¼, ¼, ¼) and at the film's own fixed lattice. r²SCAN found the structures, with the middle of a smooth cutoff at 330 eV in the searches and then at 540 eV. HSE06, DD-PBE0 and HISS are single points at those structures, at 510 eV. DD-PBE0 has 1/ε∞ = 0.267 of exact exchange, by the film's calculated ε∞, and HISS is a double range-separated hybrid. An even number of electrons was relaxed without spin, and then tested for a lower magnetic state in r²SCAN, but not in the hybrids. \"HSE06, relaxed\" has each structure converged again in HSE06. The search alone was at the k-point (½, ½, ½). A site is named by the metals about its O in the perfect film. A vacancy's site is the O's place that is left over when all O are matched to those by the least movement. The vacancy was relaxed at every O, and again with each near O halfway into it. Further starts came from a learned potential, which relaxed nine hard shakes at every O, and annealed the 16 lowest sites for 16 ps at up to 900 K. The neutral vacancy was relaxed at every O and about the lowest ionised forms, with metals drawn together, but had no anneal of its own, which may raise the level. A neutral form counts only if it keeps its electrons, though one that gives them to the conduction band may lie lower. A minimum or a hop wasn't kept if its atoms that move over 0.5 Å (16 or more, for a neutral form) form a chain across the cell, and so join their own images. A glass can relax for good when it's disturbed. So at low or limiting minima the defect was undone and the film relaxed, and any gain of over 0.05 eV was added back there, and at each minimum that is nearer to that film than to the first. That test can miss a gain, so a low site may still owe some of its depth to one. It can also find a gain that a form hadn't taken, which puts that form too high. A vacancy's O was put back in its own place and in other holes, 24 of them for the lowest sites. A minimum's chain across the cell was counted from the first film. But once the search had ended, up to two refused minima of charge +2 were tested further, if they lay over 0.05 eV under the lowest and had no chain as counted from a film that had relaxed for good. Each was kept if it stayed that low after more tests for a gain, and also after allowing for its change against plain vacancies in a cell four times as large. A gain that those tests found was also added back at any kept minimum that is nearer to its film than to every earlier one. The table's energies are r²SCAN single points at 540 eV on the search's structures. An O's lowest minimum may also be one that the search for hops came upon, and the low sites were searched hardest. The cell's lowest were relaxed again at 540 eV. A linear fit of ours, of the hybrids' energies to interatomic distances, then picked any further minima of charge +2 that a hybrid might put under the lowest, and up to three of those were converged too. One was passed over if it lay in another relaxed film, or if its own or a neighbour's undoing showed a gain in r²SCAN, or by that fit one of over half its depth in a hybrid. No value is the fit's. A formation energy has the Fermi level at the same method's conduction edge, with the atoms at rest, counts O from ½O₂ and H from ½H₂, and has Kumagai and Oba's correction for a charge's images, as the mean over the cell's converged structures at that charge. The level is the Fermi level at which the lowest forms that were found at the two charges tie, wherever they lie in the cell. It's counted from that edge, so one in the gap is negative. Lengths, charges and harmonic wavenumbers are r²SCAN's. In, Ga and Zn count as bonded to O within 2.65, 2.35 and 2.5 Å, and to H within 2.45, 2.2 and 2.25. A bond to O is broken or made if it passes that by 0.15 Å on both sides.", "film's_making": "The film is modelled by 8 cubic, periodic and stoichiometric cells of 174 atoms, with no surface and no hydrogen of their own. A learned potential cooled each from a melt, at 10 K/ps from 1,900 to 700 K, at no pressure. r²SCAN relaxed the cells to zero pressure, though a cube keeps a shear stress of about 1 GPa, and aged them: it put a vacancy (neutral, and +2) or a proton at each O, or a hydride beside each metal atom, relaxed, undid that and relaxed again, and kept any form that was over 0.04 eV lower with no O–O or metal–metal bond. A wider search can still find lower ones. A sputtered or ALD film isn't made so, and its structure may differ.", "known_errors": "In six cells of different compositions, r²SCAN's search for the ionised vacancy went on with more starts at every O, about 65% more hops and a longer anneal at 1,000 K, which lowered the lowest site in two, by 0.05 and 0.15 eV (2 and 10% of the long-range barrier). None of those cells was of lowered density. A minimum that is nearer to several relaxed films than to the first takes the greatest of their gains, which may be too much. At the search's own sites every method takes r²SCAN's gain, which the lowest has in about a third of the cells. Some of a site's depth in a hybrid may be a gain of the film's that r²SCAN lacks. The remaining tests were of defects at single sites in such films. Forms in five compositions were relaxed again in cells eight times as large, in r²SCAN at the lower cutoff and with no new search. Some bare vacancies then gave their electrons to the band, and fell by 0.4 to 1.5 eV (30% of r²SCAN's gap or more), so the small cell can hold forms that a film wouldn't. They were all three neutral ones whose filled level lay within 0.3 eV of the conduction edge, three of 13 from there to 0.7, and seven of nine at +1 within 0.6, but none of 13 deeper forms. With electrons kept at the defect, 39 levels moved by 0.05 eV (root mean square; 4% of that gap), and 81 formation energies by 0.06, but 20 others, in which more than five atoms move over 0.5 Å, by 0.18 (15%). At the same structures, 16 r²SCAN levels differed in VASP by 0.04 eV, and 40 formation energies by 0.07 (root mean squares; 3 and 5% of the gap). From each method's conduction edge, 29 levels lay on average 0.57 eV higher in r²SCAN than in the RPA with G₀W₀'s edge, and 0.40 higher in HSE06 (19 and 14% of G₀W₀'s gap). DD-PBE0's and HISS's differed from the RPA's by 2 and 5% of it (root mean squares), though their gaps are 17% wider.", "lab_check": "We found no measured thermodynamic level or formation energy of this defect in an amorphous film, so those and their trends with composition are unchecked. In crystalline ZnO, each method makes the vacancy deep, with no stable +1 charge, as is observed. Its filled level's depth there was 32% (1.0 eV) less than its absorption peak's energy in HSE06, which misses our bar of 0.8 eV, and 9 to 11% less in DD-PBE0 and HISS. With no bar set, 53 neutral vacancies' filled levels in amorphous InGaZnO₄ were compared with the mean optical depths of states in two sorts of transistor, which were put down to vacancies only by comparison with DFT. On average HSE06's were 17 and 31% too shallow, DD-PBE0's 36 and 13% too deep, and HISS's within 15%. HSE06's gap of amorphous InGaZnO₄ is 21% under measured ones, and DD-PBE0's and HISS's are 8 to 9% over.", "cell": {"name": "cell 2", "atoms": "In36 Ga24 Zn12 O102", "side_Å": 13.08, "film's_density_g/cm³": 6.15, "defects_per_cm³": "4e+20"}, "table_in_r²SCAN": {"columns": "the O that was taken out and its metals; after a plain relaxation, the O whose place is vacant, the furthest move of an atom in Å and the energy; and the energy of the lowest minimum that was found with the first O's place vacant. Energies are in eV, over the table's lowest.", "rows": ["72 InGaZn 72 0.6 1.66 1.61", "73 In3Ga 73 0.3 1.54 1.54", "74 In3Ga 106 2.5 1.61 none", "75 InGa2 75 0.9 1.83 1.83", "76 In3Ga 76 0.9 2.06 1.43", "77 In3Ga 77 0.9 2.78 2.63", "78 In3Zn 127 2.7 0.60 0.98", "79 InGaZn 79 1.1 1.67 1.67", "80 InGa2 80 1.3 2.26 2.15", "81 In2Ga 81 0.5 1.83 1.65", "82 In2Zn 82 0.8 0.75 0.75", "83 In2Ga 83 1.0 1.48 1.07", "84 In2Ga 84 0.9 2.04 1.55", "85 In2Ga 85 1.3 1.02 1.02", "86 In3Zn 86 1.0 1.68 1.68", "87 In2Ga 87 1.0 1.37 1.37", "88 InGa2 152 1.4 2.19 none", "89 In2Zn 89 1.4 1.80 1.80", "90 Ga3 90 1.3 1.82 1.45", "91 In3Zn 91 0.4 1.95 1.68", "92 In2Ga 98 2.9 1.01 none", "93 In2Ga 93 0.9 1.85 1.85", "94 InGaZn 94 0.9 1.99 1.44", "95 In4 95 0.4 1.74 1.72", "96 Ga2Zn2 96 0.9 1.54 1.29", "97 In2Ga 149 1.7 1.12 0.98", "98 In3Zn 98 1.4 1.56 0.87", "99 In2GaZn 153 2.7 1.00 2.51", "100 In2Ga 100 1.1 1.14 1.14", "101 In2GaZn 101 0.6 2.86 1.96", "102 InGa2Zn 102 1.0 1.64 1.28", "103 InGaZn 103 0.5 1.06 1.06", "104 In3Ga 104 0.9 1.96 0.98", "105 In2Ga 105 1.1 1.85 1.18", "106 In4 106 1.3 0.71 0.18", "107 InGa2 148 2.6 0.60 1.25", "108 In2GaZn 108 1.1 0.96 0.96", "109 In3Ga 109 0.8 1.45 1.45", "110 In3Ga 110 1.2 1.92 1.92", "111 In3Zn 111 1.3 1.97 1.60", "112 InGaZn 112 1.1 1.08 0.70", "113 In2Ga2 115 1.7 1.21 0.78", "114 In2Zn 114 1.1 1.10 1.10", "115 In2GaZn 115 0.9 1.21 0.55", "116 In2Zn 116 0.9 1.32 1.32", "117 In2Ga 117 0.7 2.26 2.21", "118 In3 118 1.1 1.30 1.04", "119 In3Zn 119 0.8 1.92 1.92", "120 In3 120 1.1 1.67 1.67", "121 In3Zn 121 1.2 1.09 1.09", "122 InGaZn 122 0.8 1.38 1.38", "123 In2GaZn 123 0.4 0.87 0.83", "124 InGaZn 124 1.3 3.21 2.21", "125 InGa2Zn 125 0.7 2.44 2.44", "126 Ga2Zn 126 1.2 0.63 0.63", "127 In2GaZn 127 0.8 0.60 0.53", "128 In2Zn 128 0.7 2.85 2.85", "129 Ga2Zn 129 0.8 1.92 1.92", "130 In2Ga2 130 1.0 1.08 1.08", "131 In2GaZn 123 2.4 0.87 none", "132 In3 132 1.3 0.23 0.16", "133 In3Zn 134 2.4 0.70 1.70", "134 In2GaZn 134 0.8 0.19 0.00", "135 In2GaZn 134 2.0 0.61 0.48", "136 In2Ga 136 0.8 0.80 0.80", "137 In3Ga 137 1.1 1.28 1.08", "138 In2GaZn 153 2.0 1.00 none", "139 In2GaZn 139 0.9 2.12 1.67", "140 InGaZn 140 1.0 0.90 0.86", "141 InGa2 141 1.5 1.43 1.43", "142 In3Ga 156 3.0 0.89 2.33", "143 InGaZn 143 0.8 1.64 1.64", "144 InGa2 144 1.3 2.84 2.84", "145 In2GaZn 145 1.4 1.49 1.49", "146 Ga3 82 2.6 1.09 none", "147 In3Ga 147 1.4 1.32 1.32", "148 InGa2Zn 148 0.7 0.59 0.38", "149 In2Ga 149 0.4 1.31 0.88", "150 In2Ga 145 2.1 1.49 2.34", "151 In3Ga 151 0.7 2.08 2.08", "152 In2GaZn 152 1.4 2.19 1.89", "153 InGa2 153 0.9 1.00 0.77", "154 InGa2 154 0.9 1.23 1.23", "155 InGaZn 155 0.7 0.54 0.43", "156 Ga2Zn 156 1.4 0.89 0.50", "157 In3Zn 157 1.0 2.53 2.53", "158 InGaZn 158 0.7 1.50 1.34", "159 InGa2 159 0.9 2.58 2.58", "160 InGa2 160 0.7 2.71 2.42", "161 In4 161 1.1 1.25 1.25", "162 In2Ga 162 0.8 2.87 2.87", "163 In2GaZn 163 1.4 2.32 2.25", "164 InGa2 164 1.1 2.78 2.78", "165 InGaZn2 165 1.3 1.51 1.51", "166 InGa2 166 1.0 1.33 1.22", "167 In2Ga2 167 1.5 1.27 1.27", "168 In3 168 0.7 2.34 1.70", "169 In2Ga 118 2.7 1.30 2.57", "170 In2Ga 170 1.2 0.96 0.90", "171 Ga2Zn 171 0.9 1.16 1.01", "172 In3Zn2 172 1.2 1.01 0.63", "173 In4 82 2.1 0.75 none"], "after_a_plain_relaxation": {"mean_eV": 1.51, "standard_deviation_eV": 0.65, "mean_by_metals_eV": {"In4": "1.11 at 4 sites", "Ga2Zn": "1.15 at 4 sites", "In2Ga2": "1.19 at 3 sites", "In2GaZn": "1.31 at 14 sites", "In3": "1.38 at 4 sites", "In2Ga": "1.51 at 17 sites", "InGaZn": "1.51 at 11 sites", "In3Zn": "1.56 at 9 sites", "InGa2Zn": "1.56 at 3 sites", "In2Zn": "1.56 at 5 sites", "In3Ga": "1.72 at 11 sites", "InGa2": "1.90 at 12 sites"}}}, "cell's_gap_eV": {"r²SCAN": 1.1, "HSE06": 2.18, "DD-PBE0": 3.04, "HISS": 3.07, "HSE06, relaxed": 2.29}, "lowest_at_charge_+2": [{"site": "O 134 (In2GaZn)", "its_metals_in_the_perfect_film_(and_how_many_O_each_has)": "In at 2.03 Å (5 O), In at 2.05 Å (6 O), Zn at 2.11 Å (4 O), Ga at 2.24 Å (5 O)", "film's_change": {"furthest_move": "O by 1.20 Å", "move_over_0.5_Å": "10 O, 2 In, 2 Ga and 1 Zn", "bonds_broken": "4 In–O, 3 Ga–O and 2 Zn–O", "bonds_made": "5 In–O, 2 Ga–O and 2 Zn–O"}, "atoms_within_3.5_Å_xyz": "O -1.07 -0.83 1.49; In -1.43 -1.39 -0.44; O 1.52 0.48 -1.45; In -0.57 1.20 1.82; Ga -0.07 0.82 -2.34; Zn 2.13 -1.26 -0.59; O 0.59 -2.50 -0.33; O -0.99 -0.78 -2.34; O -1.28 1.91 -1.44; O 1.33 0.45 2.48; O 0.15 3.00 1.10; Ga -0.22 -2.02 2.62; O -2.64 1.55 1.27", "formation_energy_eV": {"r²SCAN": 1.58, "HSE06": 1.59, "DD-PBE0": 2.33, "HISS": 2.4, "HSE06, relaxed": 1.68}, "notes": ["Here or in a minimum beside it the film itself has relaxed for good, for which 0.32 eV, from the search, was added to every method's energy."]}, {"site": "O 134 (In2GaZn)", "its_metals_in_the_perfect_film_(and_how_many_O_each_has)": "In at 2.03 Å (5 O), In at 2.05 Å (6 O), Zn at 2.11 Å (4 O), Ga at 2.24 Å (5 O)", "film's_change": {"furthest_move": "O by 1.29 Å", "move_over_0.5_Å": "10 O, 2 In, 3 Zn and 3 Ga", "bonds_broken": "6 In–O, 4 Ga–O and 3 Zn–O", "bonds_made": "7 In–O, 2 Ga–O and 3 Zn–O"}, "atoms_within_3.5_Å_xyz": "O -1.00 -0.77 1.45; In -1.44 -1.39 -0.44; O 1.51 0.46 -1.48; In -0.53 1.24 1.85; Ga -0.10 0.81 -2.35; Zn 2.10 -1.32 -0.75; O 0.59 -2.52 -0.38; O -1.02 -0.78 -2.34; O -1.30 1.91 -1.45; O 1.42 0.52 2.37; Ga -0.12 -1.93 2.59; O 0.13 3.06 1.11; O -2.64 1.62 1.30", "formation_energy_eV": {"r²SCAN": 1.62, "HSE06": 1.63, "DD-PBE0": 2.37, "HISS": 2.43, "HSE06, relaxed": 1.72}, "notes": ["Here or in a minimum beside it the film itself has relaxed for good, for which 0.32 eV, from the search, was added to every method's energy."]}, {"site": "O 134 (In2GaZn)", "its_metals_in_the_perfect_film_(and_how_many_O_each_has)": "In at 2.03 Å (5 O), In at 2.05 Å (6 O), Zn at 2.11 Å (4 O), Ga at 2.24 Å (5 O)", "film's_change": {"furthest_move": "In by 1.32 Å", "move_over_0.5_Å": "1 In, 3 O and 1 Zn", "bonds_broken": "2 In–O and 1 Zn–O", "bonds_made": "2 In–O, 1 Ga–O and 1 Zn–O"}, "atoms_within_3.5_Å_xyz": "In -1.46 -1.50 -0.28; O 1.51 0.45 -1.45; In -0.63 0.97 1.94; Ga -0.13 0.80 -2.27; Zn 2.05 -1.29 -0.58; O -1.06 -0.78 -2.15; O -1.39 -1.13 1.80; O 0.53 -2.49 -0.21; O -1.33 1.94 -1.44; O 1.26 0.40 2.56; O 0.00 2.82 1.19; O -2.66 1.26 1.16", "formation_energy_eV": {"r²SCAN": 1.7, "HSE06": 1.86, "DD-PBE0": 2.64, "HISS": 2.96, "HSE06, relaxed": 1.96}}, {"site": "O 106 (In4)", "its_metals_in_the_perfect_film_(and_how_many_O_each_has)": "In at 2.06 Å (6 O), In at 2.10 Å (6 O), In at 2.10 Å (6 O), In at 2.54 Å (5 O)", "film's_change": {"furthest_move": "In by 2.78 Å", "move_over_0.5_Å": "1 In, 16 O and 1 Ga", "bonds_broken": "5 In–O, 3 Ga–O and 3 Zn–O", "bonds_made": "6 In–O, 3 Ga–O and 1 Zn–O"}, "atoms_within_3.5_Å_xyz": "O 1.42 0.54 -1.05; In -0.89 1.41 -1.02; In 1.89 -0.69 0.67; O -2.10 0.14 0.45; O -0.94 -0.61 -2.15; O -0.40 2.26 0.93; In -0.98 0.60 2.26; O 0.72 -0.66 2.36; In -2.27 -1.66 -0.54; O 1.73 -2.30 -0.75; In 1.25 -1.02 -2.53; O -0.98 -2.87 0.44; O 2.66 1.37 1.22; Zn -0.39 -2.40 2.33", "formation_energy_eV": {"r²SCAN": 1.75, "HSE06": 1.98, "DD-PBE0": 2.79, "HISS": 3.22, "HSE06, relaxed": 2.03}}], "lowest_at_charge_0,_from_220_starts": [{"site": "O 134 (In2GaZn)", "trapped_electrons": {"of_the_highest_filled_level": "In with 3 O has 21% (and gains 0.68 e), In with 4 O has 13% (and gains 0.40 e)", "closest_of_those_metals": "In–In at 2.74 Å, against 3.45 in the perfect film"}, "film's_change": {"furthest_move": "In by 1.20 Å", "move_over_0.5_Å": "3 In, 4 O, 2 Zn and 2 Ga", "bonds_broken": "3 In–O, 1 Ga–O and 2 Zn–O", "bonds_made": "3 In–O, 2 Ga–O and 2 Zn–O"}, "atoms_within_3.5_Å_xyz": "In -0.24 0.95 0.96; In -1.19 -1.37 -0.14; O 1.51 0.53 -1.40; Ga -0.13 0.78 -2.31; Zn 2.12 -1.25 -0.55; O -1.00 -0.81 -2.22; O 0.65 -2.53 -0.20; O -1.22 2.01 -1.41; O 1.21 0.56 2.52; O 0.28 2.95 0.94; O -2.59 1.35 1.24; O -1.81 -2.06 1.90", "formation_energy_eV": {"r²SCAN": 1.8, "HSE06": 1.52, "DD-PBE0": 1.57, "HISS": 1.93, "HSE06, relaxed": 1.52}}, {"site": "O 134 (In2GaZn)", "trapped_electrons": {"of_the_highest_filled_level": "In with 3 O has 22% (and gains 0.70 e), In with 4 O has 12% (and gains 0.36 e)", "closest_of_those_metals": "In–In at 2.76 Å, against 3.45 in the perfect film"}, "film's_change": {"furthest_move": "Zn by 0.98 Å", "move_over_0.5_Å": "1 Zn, 1 Ga, 2 In and 5 O", "bonds_broken": "2 In–O, 2 Ga–O and 2 Zn–O", "bonds_made": "2 In–O, 2 Ga–O and 2 Zn–O"}, "atoms_within_3.5_Å_xyz": "In -0.20 0.96 0.94; In -1.17 -1.36 -0.20; O 1.54 0.55 -1.37; Ga -0.07 0.80 -2.34; Zn 2.16 -1.26 -0.57; O -0.92 -0.82 -2.28; O 0.68 -2.54 -0.29; O -1.18 2.00 -1.42; O 1.27 0.60 2.49; O 0.29 2.98 0.93; O -2.57 1.44 1.26; O -1.75 -2.07 1.75", "formation_energy_eV": {"r²SCAN": 1.83, "HSE06": 1.53, "DD-PBE0": 1.57, "HISS": 1.88, "HSE06, relaxed": 1.53}}], "level_(+2/0)_from_the_conduction_edge_eV": {"r²SCAN": 0.11, "HSE06": -0.04, "DD-PBE0": -0.38, "HISS": -0.26, "HSE06, relaxed": -0.08}, "methods_agree_on_its_sign": false, "notes": ["In the search, the defect was undone at 47 minima of charge +2, and gains of up to 0.32 eV were added back at 12 of all 517."], "run_times": ["rough r²SCAN relaxations of a search, in our DFT code, 125 runs (173 atoms): 219 to 2,280 s each on 4 vCPUs (AMD EPYC, Intel Xeon).", "relaxations with a learned potential, and not DFT, 2 runs (173 atoms): 72 to 108 s each on one shared H100.", "anneals by molecular dynamics, and relaxations with a learned potential, and not DFT, 2 runs (173 atoms): 390 to 405 s each on one shared H100.", "r²SCAN single points at the search's sites, with the search for lower states, in our DFT code, 7 runs (173 atoms): 34 to 107 s each on one H100.", "r²SCAN relaxation and single point, in our DFT code, 13 runs (173 to 174 atoms): 163 to 563 s each on 8 vCPUs (AMD EPYC, Intel Xeon).", "single points in HSE06, DD-PBE0, HISS, with the search for lower states, in our DFT code, 25 runs (173 atoms): 40 to 71 s each on one H100.", "HSE06 relaxation and single point, in our DFT code, 12 runs (173 atoms): 23 to 36 s each on one H100.", "single points in HSE06, DD-PBE0, HISS, with the search for lower states, in our DFT code (174 atoms): 42 s on one H200.", "HSE06 relaxation and single point, in our DFT code (174 atoms): 20 s on one H200.", "rough r²SCAN relaxations of a search, in our DFT code (174 atoms): 60 s on 8 vCPUs (AMD EPYC).", "single points in r²SCAN, HSE06, DD-PBE0, HISS, with the search for lower states, in our DFT code (174 atoms): 122 s on one H200.", "single points in HSE06, with the search for lower states, in our DFT code (174 atoms): 36 s on one H200.", "the whole cell's rough r²SCAN force constants, by finite differences, in our DFT code, 21 runs (173 atoms): 138 to 213 s each on one H100.", "r²SCAN saddle search and single point, in our DFT code, 13 runs (173 atoms): 224 to 700 s each on 8 vCPUs (AMD EPYC, Intel Xeon).", "HSE06 saddle search and single point, in our DFT code, 13 runs (173 atoms): 29 to 56 s each on one H100.", "the molecule O₂ in each method, in our DFT code (2 atoms): 291 s on 8 vCPUs (AMD EPYC)."]}